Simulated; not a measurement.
{"formula": "Rb2MnBrCl5", "space_group": "I4mm", "property": "magnetocrystalline anisotropy and orbital moments", "method": {"name": "r²SCAN with spin–orbit coupling, in the projected form, by second variation", "program": "dft", "known_error": "On insulators with first-row d³ or high-spin d⁵ ions in our tests, it missed the measured anisotropy by up to 0.35 meV per magnetic atom. On eight of those in the DFT code, second variation missed by up to 0.13 meV, which was half of that crystal's measured value, and gave the wrong sign for one with a tiny anisotropy. r²SCAN has no unique form for spins that can tilt. On 60 random magnets with small cells, in the DFT code but with older PAW data and coarser k-meshes, the spin–orbit part in its multicollinear form, which we trust less, differed from the projected form's by a median of 21%, and had the other sign for 6. In the projected form, second variation came within 10% of self-consistent runs for 56 of the 58 of those that had both."}, "notes": ["In the calculated order, spins are opposed in all of the Mn–Mn pairs at 6.96 Å and in none at 7.00 Å. The real crystal's pattern can be another.", "The anisotropy is for 0 K, and includes the dipolar energy. We haven't tested the orbital moments against measurements.", "An element's sites are numbered as they come in the structure.", "The remaining notes are on the crystal's structure and ground state.", "In our tests on five chlorides and bromides, the gap in r²SCAN with a U was up to 1.5 eV too narrow.", "r²SCAN+U+rVV10 can choose the wrong magnetic order, or give one to a crystal that really has none."], "caution": "Some of these results are doubtful; see the notes after them.", "values": {"anisotropy_constant_MJ_per_m3": -0.066, "anisotropy_energy_meV_per_magnetic_atom": -0.099, "easy_plane_at_right_angles_to": "c", "direction_is_clear_of_the_known_error": false, "orbital_moments_μB": {"spins along c": {"Mn": -0.001, "Br": -0.003, "Cl1": -0.001}, "spins along a": {"Mn": 0.014, "Br": 0.019, "Cl1": 0.002}}}, "structure": {"cell": {"a": 7.002, "c": 9.784}, "sites": [["Rb", "4b", 0, 0.5, 0], ["Mn", "2a", 0, 0, 0.2479], ["Br", "2a", 0, 0, 0.4996], ["Cl", "2a", 0, 0, 0.0123], ["Cl", "8c", 0.2316, 0.2316, 0.2504]], "relaxed_in": "r²SCAN+U+rVV10 (U = 1.7 eV on Mn)", "starting_structure": "a calculated one from the Alexandria database"}, "ground_state": {"method": "r²SCAN+U+rVV10", "program": "dft", "energy_above_hull_meV_per_atom": 21, "magnetic_order": "antiferromagnetic"}, "notes_on_the_results": {"notes": ["Spin–orbit coupling is added to the collinear state by second variation. In r²SCAN the spin moments within atomic spheres are Mn ±2.97, Br ±0.05 μB. This calculation leaves out the U, so its moments and gap differ from the ground state's. Without spin–orbit coupling, and on a rough k-mesh, the gap is about 1.1 eV.", "The spins come out lying in the plane at right angles to c. Along c they cost 0.099 meV per magnetic atom more, so K = −0.066 MJ/m³. In our tests on insulators semilocal functionals have missed by as much as this K, so which direction is easiest is in some doubt.", "In meV per magnetic atom, the energy along a less that along c is made of −0.091 from spin–orbit coupling in second variation and −0.008 from the dipolar fields between the atoms (without a sample's shape). Half the change in each element's spin–orbit energy is Rb +0.001, Mn +0.055, Br −0.106, Cl −0.037. That splits what two elements cause together equally between them, and would add up to the first part if second order were exact.", "Orbital moments are means over a site's atoms, projected on orthogonalised (Löwdin) atomic orbitals, in second variation, and positive where parallel to the atom's spin.", "The dipolar part is summed over the spin density of the run without spin–orbit coupling. It leaves out each atom's field on itself, taking an atom to be all the points that lie nearest to it. With touching spheres as the atoms, it would be −0.007 meV per magnetic atom, in place of −0.008.", "In its projected form, r²SCAN sees the spin density only along the direction that is being tested, so a tilt of the spins away from that direction has no exchange field.", "The finest k-mesh has 256 points, with a smearing of 0.05 eV. The directions are compared by their free energies at that smearing. The PAW data and the cutoff, of 528 eV, are the defaults of the DFT code."]}, "run_times": {"this_property": ["r²SCAN single point (18 atoms, 32 k-points, spin-polarised): 47 s on 4 vCPUs (Intel Xeon).", "NumPy and SciPy, dipolar sum over the spin density: 25 s on 4 vCPUs (Intel Xeon).", "r²SCAN single point with force-theorem magnetic anisotropy, continued from the converged state, 2 runs (18 atoms, 32 k-points, spin-polarised): 4.1 min and 10 min (256-point k-mesh for the non-self-consistent bands) on 4 vCPUs (Intel Xeon).", "Together these used 61 vCPU-minutes."]}}